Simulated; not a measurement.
{"formula": "Cs2MnGaS4", "space_group": "Fddd", "property": "relaxed structure and formation energy", "method": {"name": "r²SCAN+rVV10", "program": "dft"}, "notes": ["A learned potential took the relaxation's first steps, and DFT finished it. No distortion of lower symmetry was looked for, except any that an order of spins or orbitals brings, so the crystal may be unstable against one.", "The hull is built from a list of measured and predicted phases of these elements, in the same method. Most of those were relaxed by a learned potential and then loosely by DFT, which in a few left the potential's cell as it was.", "In our tests the cohesive energies of 22 transition metals missed by 0.4 eV per atom on average, and a compound carries its elements' errors in proportion.", "Our list of phases has no other structure of this formula, so none was compared.", "Its gap is called direct or indirect in the zone of the magnetic cell, which is twice as large as the crystal's primitive cell and folds its bands.", "Without a U, the gap in r²SCAN+rVV10 of a compound with moments on an open d shell can be several times too narrow.", "r²SCAN+rVV10 can choose the wrong magnetic order, or give one to a crystal that really has none."], "structure": {"origin_choice": 2, "cell": {"a": 5.907, "b": 13.925, "c": 23.661}, "sites": [["Cs", "16g", 0.125, 0.125, 0.3009], ["Mn", "8a", 0.125, 0.125, 0.125], ["Ga", "8b", 0.125, 0.125, 0.625], ["S", "32h", 0.1266, 0.2785, 0.4218]], "relaxed_in": "r²SCAN+rVV10", "before_relaxation": {"source": "a calculated one from the Alexandria database", "space_group": "Fddd", "origin_choice": 2, "cell": {"a": 5.973, "b": 14.524, "c": 24.205}, "sites": [["Cs", "16g", 0.125, 0.125, 0.3015], ["Mn", "8a", 0.125, 0.125, 0.125], ["Ga", "8b", 0.125, 0.125, 0.625], ["S", "32h", 0.1242, 0.2811, 0.4202]]}}, "values": {"formation_energy_eV_per_atom": -1.187, "energy_above_hull_meV_per_atom": 68, "cohesive_energy_eV_per_atom": 3.73, "band_gap_eV": 0.31, "gap_is_direct": true, "least_direct_gap_eV": 0.31, "density_g_per_cm3": 3.54, "volume_Å3_per_atom": 30.41, "magnetic_order": "antiferromagnetic", "kind_of_order_is_decided_in_this_method": true, "net_moment_μB_per_formula_unit": 0.0, "dimensions_of_bonding": 3, "is_polar": false, "nearest_neighbours_Å": {"Ga–S": 2.28, "Mn–S": 2.29, "Cs–S": 3.57}, "neighbours": {"Cs": "8 S at 3.57 to 3.71 Å", "Mn": "4 S at 2.29 Å [MnS₄ tetrahedron, angles 99 to 122°]", "Ga": "4 S at 2.28 Å [GaS₄ tetrahedron, angles 100 to 122°]", "S": "1 Ga at 2.28 Å, 1 Mn at 2.29 Å (Ga–S–Mn 81°) and 4 Cs at 3.57 to 3.71 Å"}, "shortest_distances_of_other_pairs_Å": {"Mn–Ga": 2.95}, "lowest_mixture_of_other_formulas": [{"formula": "CsGaS2", "space_group": "C2/c", "share_of_atoms": 0.5, "formation_energy_eV_per_atom": -1.284, "structure_is_from": "OQMD"}, {"formula": "Cs2Mn3S4", "space_group": "Ibam", "share_of_atoms": 0.375, "formation_energy_eV_per_atom": -1.342, "structure_is_from": "the Materials Project"}, {"formula": "Cs2S5", "space_group": "P2_12_12_1", "share_of_atoms": 0.073, "formation_energy_eV_per_atom": -0.779, "structure_is_from": "the Materials Project"}, {"formula": "Cs2S3", "space_group": "Cmc2_1", "share_of_atoms": 0.052, "formation_energy_eV_per_atom": -1.021, "structure_is_from": "the Materials Project"}], "energy_above_that_mixture_meV_per_atom": 68}, "notes_on_the_results": {"notes": ["Through its 4 S, Mn shares edges with 2 Ga. Through its 4 S, Ga shares edges with 2 Mn. That count leaves out Cs.", "The formation energy is relative to bcc Cs, antiferromagnetic δ-Mn (lower in r²SCAN+rVV10 than its usual form), α-Ga and orthorhombic S₈."], "on_the_method": {"known_error": "On compounds with a large volume per atom in our tests, it missed measured formation enthalpies by 0.06 eV per atom and volumes by 1.7% on average. Its competing phases and elements may have used any of our builds. Put on one zero, their energies agreed within 0.13 meV per atom in nine of ten, but about one magnetic run in fifty ended in another state."}}, "run_times": {"relaxation_and_ground_state": ["The learned potential PET-OMat, first guess at the structure, which DFT may not use (16 atoms): 10 s on 4 vCPUs (Intel Xeon).", "r²SCAN+rVV10 single point (16 atoms, 20 k-points, spin-polarised): 19 s on 4 vCPUs (Intel Xeon).", "r²SCAN+rVV10 single point, 10 runs (spin-polarised): from 11 s (16 atoms, 80 k-points, light settings) to 3.2 min (32 atoms, 180 k-points) on 16 vCPUs (Intel Xeon), summing to 7.5 min.", "r²SCAN+rVV10 relaxation, 3 runs (spin-polarised): from 27 s (16 atoms, 80 k-points, 2 steps) to 86 s (32 atoms, 24 k-points, 4 steps) on 16 vCPUs (Intel Xeon), summing to 2.4 min.", "r²SCAN+rVV10 single point with band energies, 2 runs (32 atoms, 180 k-points, spin-polarised): 3.0 min (bands at 22 k-points) and 4.1 min (bands at 68 k-points) on 16 vCPUs (Intel Xeon).", "Together these used 4.6 vCPU-hours."]}}